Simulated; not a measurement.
{"series": "dissociative adsorption, as the reaction changes (crystal: GaN; face: (10-10); cover of the other sites: none; a guest atom: with one Si atom in the nearest like top site that isn't bonded to the site; at two bonded surface atoms (bare Ga and bare N))", "what_changes": "the reaction", "about": "These values are gathered from the members' own records, and the series may have further members that aren't given here. A pair of members is compared in the methods that have both. The methods disagree on it if two put it in opposite orders, each by more than any stated margin, and it's otherwise too close to tell if one is within that margin. Signs are counted likewise. A percentage is null where the mean size is within the margin. Agreement between methods doesn't show that they're right.", "quantities": [{"quantity": "the largest rise on the whole way from the reactants to the products, any desorption included, in eV", "methods_and_checks": ["Plane-wave PAW DFT on slabs in the DFT code, with no zero-point terms. A learned potential proposed the structures, r²SCAN+rVV10 converged them, and any other method is a single point on those. This sort of step missed our check against measurements. Against 3 measured activation energies of hydrides' and HCl's sticking on Si(001) and Ge(001), with zero-point terms added and the lowest of our mechanisms for each, r²SCAN+rVV10 was off by 0.33 eV on average (98% of their mean size), and too low in each. On the same structures the error was 0.26 eV (77%) in HSE06-D3(BJ), 0.21 eV (62%) in rev-vdW-DF2, 0.19 eV (57%) in RPBE. An apparent activation energy of sticking is only a rough measure of the saddle's energy from the gas. RPBE has no dispersion term, so can put a state that dispersion binds, as it does a large adsorbed molecule, far too high. The methods' agreement is therefore also counted without it."], "members": [{"member": "Ga(CH₃)₃(g) → Ga(CH₃)₂* + CH₃*", "note": "No saddle was found.", "r²SCAN+rVV10": 0.0}, {"member": "NH₃(g) → NH₂* + H*", "note": "Its own record lists a doubt.", "r²SCAN+rVV10": 1.1, "HSE06-D3(BJ)": 1.1, "rev-vdW-DF2": 1.15, "RPBE": 1.05}]}, {"quantity": "the reaction energy, in eV", "methods_and_checks": ["Plane-wave PAW DFT on slabs in the DFT code, with no zero-point terms. A learned potential proposed the structures, r²SCAN+rVV10 converged them, and any other method is a single point on those. This sort of step missed our check against measurements. Against 3 measured activation energies of hydrides' and HCl's sticking on Si(001) and Ge(001), with zero-point terms added and the lowest of our mechanisms for each, r²SCAN+rVV10 was off by 0.33 eV on average (98% of their mean size), and too low in each. On the same structures the error was 0.26 eV (77%) in HSE06-D3(BJ), 0.21 eV (62%) in rev-vdW-DF2, 0.19 eV (57%) in RPBE. An apparent activation energy of sticking is only a rough measure of the saddle's energy from the gas. RPBE has no dispersion term, so can put a state that dispersion binds, as it does a large adsorbed molecule, far too high. The methods' agreement is therefore also counted without it."], "members": [{"member": "Ga(CH₃)₃(g) → Ga(CH₃)₂* + CH₃*", "r²SCAN+rVV10": -2.61, "HSE06-D3(BJ)": -2.75, "rev-vdW-DF2": -2.33, "RPBE": -1.24, "ωB97M-V": -2.69}, {"member": "NH₃(g) → NH₂* + H*", "note": "Its own record lists a doubt.", "r²SCAN+rVV10": -2.11, "HSE06-D3(BJ)": -2.13, "rev-vdW-DF2": -1.91, "RPBE": -1.5}], "agreement": {"margin": 0.03, "all methods but RPBE": {"on_each_member's_sign": {"agree": 2, "disagree": 0}, "on_each_pair's_order": {"agree": 1, "disagree": 0}}, "all methods": {"on_each_member's_sign": {"agree": 2, "disagree": 0}, "on_each_pair's_order": {"agree": 0, "disagree": 1}}, "HSE06-D3(BJ) against r²SCAN+rVV10": {"on_each_member's_sign": {"agree": 2, "disagree": 0}, "on_each_pair's_order": {"agree": 1, "disagree": 0}, "mean_difference": -0.08, "mean_absolute_difference_as_percent_of_the_mean_size": 3.4, "mean_absolute_difference_in_changes_between_members_as_percent_of_their_mean_size": 24.0}, "rev-vdW-DF2 against r²SCAN+rVV10": {"on_each_member's_sign": {"agree": 2, "disagree": 0}, "on_each_pair's_order": {"agree": 1, "disagree": 0}, "mean_difference": 0.24, "mean_absolute_difference_as_percent_of_the_mean_size": 10.2, "mean_absolute_difference_in_changes_between_members_as_percent_of_their_mean_size": 16.0}, "RPBE against r²SCAN+rVV10": {"on_each_member's_sign": {"agree": 2, "disagree": 0}, "on_each_pair's_order": {"agree": 0, "disagree": 1}, "mean_difference": 0.99, "mean_absolute_difference_as_percent_of_the_mean_size": 41.9, "mean_absolute_difference_in_changes_between_members_as_percent_of_their_mean_size": 152.0}}}]}